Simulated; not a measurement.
{"material": "ScCu₂Ga on diamond(001)", "family": "contacts to diamond", "design": {"semiconductor": "diamond", "face": "(001)", "contact": "ScCu2Ga", "termination": null}, "name": "ScCu₂Ga on diamond(001)", "semiconductor": "diamond", "semiconductor_face": "(001)", "contact": "ScCu2Ga", "contact_structure": "relaxed from COD 1524876", "contact_space_group": "Fm-3m", "spin": "none, so any magnetic order is left out", "terminating_element": null, "segregated_element": null, "method": "Periodic cells of alternating semiconductor and contact, each with two interfaces and its own orientation of the contact, which takes the strain. The learned potential PET-MAD chose each cell's endings and arrangement. Our DFT code then relaxed all but the semiconductor's middle in r²SCAN (PAW, 480 eV). A barrier joins r²SCAN's Fermi level to the bulk's HSE06 band edges through the electrostatic potential in that middle, with spin–orbit coupling in the valence edge. It and the interface energy are means of the cell's two interfaces. The interface energy is against the bulk semiconductor and the strained contact, whose strain energy is the learned potential's, at the chemical potentials given, which are in the middle of any range that is left free, and against the pure element for any added atoms. That with no reservoir has each cell at the potentials that favour it least, of those that the two crystals allow. A relaxation has settled once its forces are under 0.12 eV/Å and the next step promises under 0.03 eV, or once they are under 0.35 eV/Å and two steps have gained under 0.03 eV.", "check_against_measurements": {"summary": "This method failed its comparison with measurements on such contacts. Against published hole barriers of 38 contacts on bare or terminated diamond, it was 0.62 eV off (root mean square), and 0.31 eV too high on average. The difference between two contacts or terminations was 0.66 eV off, which ties with the 0.67 eV of predicting none. Compounds and interface energies are unchecked. That comparison came before terminated faces were made to keep their order, and a rerun of most of those cases was no better. The calculated gap is 5.30 eV, against a measured 5.47 (as quoted by Baumann and Nemanich, Journal of Applied Physics 83, 2072, 1998). So these values are this method's, and aren't known to be a real contact's.", "properties": {}}, "notes": ["with one cell, the barrier is that of the arrangement found, and another search could give a different one", "every interface is clean and at 0 K; the search lets the outer 3 to 4 Å of each crystal mix, which for a reactive metal can take up most or all of the contact, as that may be only 11 Å thick", "the search is short and can miss the lowest arrangement, and the barriers have no image lowering or band bending", "the k-mesh is shifted to leave out the zone's centre, so states at a band's very edge aren't sampled; a negative barrier means that the Fermi level lies in the band, and its size is rough", "VASP supplied the band edges' small steps from the k-mesh to the true extrema, and the spin–orbit shift"], "electron_barrier_eV": 4.09, "hole_barrier_eV": 1.21, "hse06_band_gap_eV": 5.3, "interface_energy_J_per_m2": 3.65, "interface_energy_with_no_reservoir_J_per_m2": 4.11, "values_are": "means over the cells", "cells_without_a_result": 0, "barrier_standard_error_eV": 0.16, "barrier_standard_error_is": "from the difference between a cell's two interfaces", "chemical_potentials_against_the_elements_eV": {"C": 0.0, "Sc": -0.55, "Cu": -0.27, "Ga": -0.55}, "cells": [{"contact_face": "(110)", "contact_strains_percent": [6.7, 0.6], "area_angstrom2": 57.1, "formula": "C171Cu24Ga14Sc16", "electron_barrier_eV": 4.09, "hole_barrier_eV": 1.21, "interface_energy_J_per_m2": 3.65, "rough_electron_barriers_at_the_semiconductors_upper_and_lower_faces_from_the_field_in_its_middle_eV": [4.24, 3.93], "k_mesh": [4, 4, 1], "largest_force_eV_per_angstrom": 0.278, "relaxation_settled": true, "thickest_mixed_layer_angstrom": 0.0, "contact_atoms": 54, "contact_atoms_over_3.6_angstrom_from_the_semiconductors": 40, "structure_from_the_learned_potential": {"lattice_angstrom": [[-7.553, 0.0, 0.0], [-2.518, -7.553, 0.0], [-4.719, -3.487, 32.144]], "species": ["Sc", "Ga", "Sc", "Ga", "Cu", "Cu", "Cu", "Cu", "Cu", "Cu", "Ga", "Ga", "Sc", "Sc", "Sc", "C", "C", "C", "C", "C", "C", "C", "C", "C", "C", "C", "C", "C", "C", "C", "C", "C", "C", "C", "C", "C", "C", "C", "C", "C", "C", "C", "C", "C", "C", "C", "C", "C", "C", "C", "C", "C", "C", "C", "C", "C", "C", "C", "C", "C", "C", "C", "C", "C", "C", "C", "C", "C", "C", "C", "C", "C", "C", "C", "C", "C", "C", "C", "C", "C", "C", "C", "C", "C", "C", "C", "C", "C", "C", "C", "C", "C", "C", "C", "C", "C", "C", "C", "C", "C", "C", "C", "C", "C", "C", "C", "C", "C", "C", "C", "C", "C", "C", "C", "C", "C", "C", "C", "C", "C", "C", "C", "C", "C", "C", "C", "C", "C", "C", "C", "C", "C", "C", "C", "C", "C", "C", "C", "C", "C", "C", "C", "C", "C", "C", "C", "C", "C", "C", "C", "C", "C", "C", "C", "C", "C", "C", "C", "C", "C", "C", "C", "C", "C", "C", "C", "C", "C", "C", "C", "C", "C", "C", "C", "C", "C", "C", "C", "C", "C", "C", "C", "C", "C", "C", "C", "Sc", "Sc", "Cu", "Cu", "Ga", "Sc", "Ga", "Cu", "Ga", "Cu", "Cu", "Ga", "Sc", "Sc", "Cu", "Sc", "Sc", "Ga", "Ga", "Cu", "Cu", "Cu", "Cu", "Sc", "Sc", "Ga", "Ga", "Cu", "Cu", "Cu", "Cu", "Sc", "Sc", "Ga", "Ga", "Cu", "Cu", "Cu", "Cu"], "cartesian_positions_angstrom": [[-5.168, -5.537, -12.225], [-5.173, -0.034, -11.959], [-7.61, -2.166, -11.957], [-2.578, -3.988, -11.936], [-2.78, -6.992, -11.851], [-4.941, -2.764, -11.742], [-2.707, -0.806, -11.632], [-7.836, -5.165, -11.449], [-8.77, -3.67, -9.828], [-3.821, -3.892, -9.851], [-6.34, -3.77, -9.676], [-1.391, -1.338, -9.61], [-4.805, -1.259, -9.426], [-5.089, -6.39, -9.453], [-2.135, -6.252, -9.323], [-3.768, -7.508, -8.08], [-6.298, -0.403, -8.011], [-6.332, -7.193, -7.971], [-3.778, -2.921, -7.977], [-6.286, -2.236, -7.954], [-3.782, -4.612, -7.973], [-8.791, -4.584, -7.968], [-6.3, -5.291, -7.949], [-1.258, -2.949, -7.931], [-7.575, -0.067, -7.205], [-5.027, -7.476, -7.178], [-2.525, -2.602, -7.142], [-5.047, -0.009, -7.153], [-7.546, -2.546, -7.136], [-7.548, -5.005, -7.147], [-2.514, -4.928, -7.139], [-5.029, -2.532, -7.122], [-5.037, -5.008, -7.122], [-2.535, -1.268, -6.303], [-2.498, -6.278, -6.294], [-7.603, -1.286, -6.232], [-4.983, -6.268, -6.221], [-7.615, -6.274, -6.242], [-4.971, -1.258, -6.222], [-7.495, -3.783, -6.196], [-5.092, -3.776, -6.196], [-2.521, -3.762, -6.136], [-6.291, -6.294, -5.354], [-6.295, -1.27, -5.356], [-3.753, -1.262, -5.345], [-1.28, -1.253, -5.361], [-3.755, -6.278, -5.357], [-8.826, -6.292, -5.348], [-8.8, -3.771, -5.307], [-3.79, -3.763, -5.314], [-6.293, -3.781, -5.299], [-6.3, -0.007, -4.461], [-3.777, -7.542, -4.463], [-3.771, -0.0, -4.457], [-1.262, -2.505, -4.446], [-6.292, -2.518, -4.444], [-3.772, -5.026, -4.444], [-6.294, -5.046, -4.441], [-8.812, -5.036, -4.448], [-3.779, -2.508, -4.437], [-2.518, -5.036, -3.561], [-2.518, -2.518, -3.561], [-7.553, -5.036, -3.561], [-7.553, -2.518, -3.561], [-7.553, 0.0, -3.561], [-5.036, -5.036, -3.561], [-5.036, -2.518, -3.561], [-5.036, 0.0, -3.561], [-2.518, 0.0, -3.561], [-2.518, -3.777, -2.67], [-2.518, -1.259, -2.67], [-7.553, -3.777, -2.67], [-7.553, -1.259, -2.67], [-2.518, -6.294, -2.67], [-5.036, -3.777, -2.67], [-5.036, -1.259, -2.67], [-7.553, -6.294, -2.67], [-5.036, -6.294, -2.67], [-8.812, -6.294, -1.78], [-1.259, -3.777, -1.78], [-6.294, -6.294, -1.78], [-6.294, -3.777, -1.78], [-6.294, -1.259, -1.78], [-3.777, -6.294, -1.78], [-3.777, -3.777, -1.78], [-3.777, -1.259, -1.78], [-1.259, -1.259, -1.78], [-8.812, -5.036, -0.89], [-1.259, -2.518, -0.89], [-6.294, -5.036, -0.89], [-6.294, -2.518, -0.89], [-6.294, 0.0, -0.89], [-3.777, -5.036, -0.89], [-3.777, -2.518, -0.89], [-3.777, 0.0, -0.89], [-1.259, 0.0, -0.89], [-7.553, -7.553, 0.0], [-7.553, -5.036, 0.0], [-5.036, -7.553, 0.0], [-5.036, -5.036, 0.0], [-5.036, -2.518, 0.0], [-2.518, -7.553, 0.0], [-2.518, -5.036, 0.0], [-2.518, -2.518, 0.0], [-7.553, -2.518, 0.0], [-7.553, -6.294, 0.89], [-7.553, -3.777, 0.89], [-5.036, -6.294, 0.89], [-5.036, -3.777, 0.89], [-5.036, -1.259, 0.89], [-2.518, -6.294, 0.89], [-2.518, -3.777, 0.89], [-2.518, -1.259, 0.89], [-7.553, -1.259, 0.89], [-3.777, -1.259, 1.78], [-6.294, -6.294, 1.78], [-1.259, -1.259, 1.78], [-3.777, -6.294, 1.78], [-3.777, -3.777, 1.78], [-6.294, -1.259, 1.78], [-8.812, -6.294, 1.78], [-8.812, -3.777, 1.78], [-6.294, -3.777, 1.78], [-6.294, -7.553, 2.67], [-6.294, -5.036, 2.67], [-3.777, -7.553, 2.67], [-3.777, -5.036, 2.67], [-3.777, -2.518, 2.67], [-8.812, -7.553, 2.67], [-8.812, -5.036, 2.67], [-1.259, -2.518, 2.67], [-6.294, -2.518, 2.67], [-2.518, -2.518, 3.561], [-2.518, 0.0, 3.561], [-7.553, -2.518, 3.561], [-2.518, -7.553, 3.561], [-2.518, -5.036, 3.561], [-5.036, -2.518, 3.561], [-7.553, -7.553, 3.561], [-7.553, -5.036, 3.561], [-5.036, -5.036, 3.561], [-2.518, -1.264, 4.425], [-5.04, -6.288, 4.442], [-5.052, -3.776, 4.442], [-2.509, -3.782, 4.441], [-5.038, -1.248, 4.456], [-2.518, -6.306, 4.462], [-7.559, -1.268, 4.456], [-7.558, -6.281, 4.461], [-7.553, -3.776, 4.472], [-3.778, -3.781, 5.278], [-3.768, -1.237, 5.309], [-3.788, -6.322, 5.321], [-1.272, -1.293, 5.329], [-6.29, -6.266, 5.342], [-8.814, -6.291, 5.383], [-1.265, -3.787, 5.381], [-6.295, -3.775, 5.383], [-6.301, -1.247, 5.376], [-3.776, -2.518, 6.126], [-3.778, -5.038, 6.15], [-1.281, -0.076, 6.192], [-6.277, -7.497, 6.193], [-1.279, -2.528, 6.261], [-8.816, -7.535, 6.277], [-8.841, -5.038, 6.298], [-6.257, -5.03, 6.282], [-6.27, -2.509, 6.286], [-2.606, -2.519, 7.108], [-4.946, -2.504, 7.108], [-2.525, -0.028, 7.115], [-4.942, -5.032, 7.144], [-0.058, -0.008, 7.148], [-7.49, -7.533, 7.16], [-2.628, -5.032, 7.176], [-7.556, -2.52, 7.211], [-7.537, -5.053, 7.22], [-4.673, -6.337, 7.928], [-4.665, -1.241, 7.937], [-2.899, -1.26, 7.954], [-2.994, -6.32, 7.948], [-4.639, -3.756, 7.964], [-2.936, -3.758, 8.003], [-7.588, -1.192, 8.019], [-7.529, -6.336, 8.058], [-7.594, -3.803, 8.066], [-1.205, -2.389, 9.222], [-8.864, -5.294, 9.365], [-6.169, -0.955, 9.436], [-6.035, -6.486, 9.479], [-6.157, -3.881, 9.558], [-3.903, -2.323, 9.68], [-3.499, -7.047, 9.87], [-2.427, -0.653, 11.541], [-7.395, -7.394, 11.566], [-7.363, -4.422, 11.679], [-2.191, -6.344, 11.801], [-2.273, -3.531, 11.812], [-4.794, -5.392, 11.816], [-7.422, -1.594, 11.876], [-5.06, -2.716, 11.932], [-3.546, -1.662, 13.826], [-8.554, -5.4, 13.912], [-6.133, -3.593, 13.949], [-3.575, -7.294, 13.856], [-1.078, -2.723, 13.985], [-6.122, -6.549, 13.779], [-3.509, -4.36, 13.908], [-6.026, -0.529, 13.836], [-7.3, -1.602, 16.009], [-4.873, -5.458, 15.945], [-2.356, -3.556, 16.007], [-7.304, -7.329, 15.926], [-4.813, -2.725, 16.026], [-2.329, -6.442, 15.992], [-7.374, -4.302, 16.051], [-2.284, -0.641, 15.993], [-3.553, -1.655, 18.182], [-8.614, -5.406, 18.142], [-6.123, -3.628, 18.148], [-3.567, -7.238, 18.078], [-1.113, -2.759, 18.021], [-6.141, -6.478, 18.063], [-3.613, -4.358, 18.084], [-5.957, -0.479, 18.003]]}, "structure_relaxed_in_r2scan": {"lattice_angstrom": [[-7.553, 0.0, 0.0], [-2.518, -7.553, 0.0], [-4.72, -3.472, 32.142]], "species": ["Sc", "Ga", "Sc", "Ga", "Cu", "Cu", "Cu", "Cu", "Cu", "Cu", "Ga", "Ga", "Sc", "Sc", "Sc", "C", "C", "C", "C", "C", "C", "C", "C", "C", "C", "C", "C", "C", "C", "C", "C", "C", "C", "C", "C", "C", "C", "C", "C", "C", "C", "C", "C", "C", "C", "C", "C", "C", "C", "C", "C", "C", "C", "C", "C", "C", "C", "C", "C", "C", "C", "C", "C", "C", "C", "C", "C", "C", "C", "C", "C", "C", "C", "C", "C", "C", "C", "C", "C", "C", "C", "C", "C", "C", "C", "C", "C", "C", "C", "C", "C", "C", "C", "C", "C", "C", "C", "C", "C", "C", "C", "C", "C", "C", "C", "C", "C", "C", "C", "C", "C", "C", "C", "C", "C", "C", "C", "C", "C", "C", "C", "C", "C", "C", "C", "C", "C", "C", "C", "C", "C", "C", "C", "C", "C", "C", "C", "C", "C", "C", "C", "C", "C", "C", "C", "C", "C", "C", "C", "C", "C", "C", "C", "C", "C", "C", "C", "C", "C", "C", "C", "C", "C", "C", "C", "C", "C", "C", "C", "C", "C", "C", "C", "C", "C", "C", "C", "C", "C", "C", "C", "C", "C", "C", "C", "C", "Sc", "Sc", "Cu", "Cu", "Ga", "Sc", "Ga", "Cu", "Ga", "Cu", "Cu", "Ga", "Sc", "Sc", "Cu", "Sc", "Sc", "Ga", "Ga", "Cu", "Cu", "Cu", "Cu", "Sc", "Sc", "Ga", "Ga", "Cu", "Cu", "Cu", "Cu", "Sc", "Sc", "Ga", "Ga", "Cu", "Cu", "Cu", "Cu"], "cartesian_positions_angstrom": [[-5.166, -5.551, -12.194], [-5.167, -0.081, -12.012], [-7.625, -2.211, -11.953], [-2.584, -4.013, -11.984], [-2.734, -7.014, -11.854], [-4.964, -2.817, -11.761], [-2.673, -0.78, -11.646], [-7.852, -5.193, -11.464], [-8.773, -3.683, -9.83], [-3.836, -3.914, -9.862], [-6.345, -3.761, -9.686], [-1.444, -1.361, -9.574], [-4.792, -1.275, -9.459], [-5.12, -6.391, -9.387], [-2.135, -6.248, -9.31], [-3.76, -7.529, -8.082], [-6.28, -0.387, -8.002], [-6.322, -7.38, -7.964], [-3.784, -2.916, -7.971], [-6.287, -2.242, -7.957], [-3.786, -4.613, -7.962], [-8.804, -4.576, -7.959], [-6.306, -5.16, -7.968], [-1.256, -2.944, -7.917], [-7.562, -0.067, -7.19], [-5.028, -7.513, -7.175], [-2.528, -2.603, -7.135], [-5.036, -0.036, -7.14], [-7.543, -2.538, -7.135], [-7.547, -4.997, -7.154], [-2.524, -4.939, -7.136], [-5.036, -2.533, -7.114], [-5.049, -4.998, -7.132], [-2.52, -1.277, -6.288], [-2.508, -6.287, -6.299], [-7.594, -1.284, -6.233], [-5.005, -6.277, -6.237], [-7.599, -6.286, -6.255], [-4.992, -1.273, -6.213], [-7.497, -3.77, -6.198], [-5.086, -3.768, -6.194], [-2.523, -3.773, -6.148], [-6.295, -6.291, -5.363], [-6.297, -1.258, -5.347], [-3.761, -1.268, -5.35], [-1.27, -1.264, -5.356], [-3.765, -6.292, -5.363], [-8.825, -6.286, -5.365], [-8.798, -3.777, -5.321], [-3.791, -3.777, -5.318], [-6.293, -3.776, -5.301], [-6.299, 0.006, -4.46], [-3.778, -7.554, -4.462], [-3.771, -0.003, -4.463], [-1.259, -2.518, -4.447], [-6.296, -2.508, -4.441], [-3.776, -5.038, -4.448], [-6.296, -5.042, -4.444], [-8.81, -5.036, -4.448], [-3.776, -2.519, -4.442], [-2.518, -5.036, -3.561], [-2.518, -2.518, -3.561], [-7.553, -5.036, -3.561], [-7.553, -2.518, -3.561], [-7.553, 0.0, -3.561], [-5.036, -5.036, -3.561], [-5.036, -2.518, -3.561], [-5.036, 0.0, -3.561], [-2.518, 0.0, -3.561], [-2.518, -3.777, -2.67], [-2.518, -1.259, -2.67], [-7.553, -3.777, -2.67], [-7.553, -1.259, -2.67], [-2.518, -6.294, -2.67], [-5.036, -3.777, -2.67], [-5.036, -1.259, -2.67], [-7.553, -6.294, -2.67], [-5.036, -6.294, -2.67], [-8.812, -6.294, -1.78], [-1.259, -3.777, -1.78], [-6.294, -6.294, -1.78], [-6.294, -3.777, -1.78], [-6.294, -1.259, -1.78], [-3.777, -6.294, -1.78], [-3.777, -3.777, -1.78], [-3.777, -1.259, -1.78], [-1.259, -1.259, -1.78], [-8.812, -5.036, -0.89], [-1.259, -2.518, -0.89], [-6.294, -5.036, -0.89], [-6.294, -2.518, -0.89], [-6.294, 0.0, -0.89], [-3.777, -5.036, -0.89], [-3.777, -2.518, -0.89], [-3.777, 0.0, -0.89], [-1.259, 0.0, -0.89], [-7.553, -7.553, 0.0], [-7.553, -5.036, 0.0], [-5.036, -7.553, 0.0], [-5.036, -5.036, 0.0], [-5.036, -2.518, 0.0], [-2.518, -7.553, 0.0], [-2.518, -5.036, 0.0], [-2.518, -2.518, 0.0], [-7.553, -2.518, 0.0], [-7.553, -6.294, 0.89], [-7.553, -3.777, 0.89], [-5.036, -6.294, 0.89], [-5.036, -3.777, 0.89], [-5.036, -1.259, 0.89], [-2.518, -6.294, 0.89], [-2.518, -3.777, 0.89], [-2.518, -1.259, 0.89], [-7.553, -1.259, 0.89], [-3.777, -1.259, 1.78], [-6.294, -6.294, 1.78], [-1.259, -1.259, 1.78], [-3.777, -6.294, 1.78], [-3.777, -3.777, 1.78], [-6.294, -1.259, 1.78], [-8.812, -6.294, 1.78], [-8.812, -3.777, 1.78], [-6.294, -3.777, 1.78], [-6.294, -7.553, 2.67], [-6.294, -5.036, 2.67], [-3.777, -7.553, 2.67], [-3.777, -5.036, 2.67], [-3.777, -2.518, 2.67], [-8.812, -7.553, 2.67], [-8.812, -5.036, 2.67], [-1.259, -2.518, 2.67], [-6.294, -2.518, 2.67], [-2.518, -2.518, 3.561], [-2.518, 0.0, 3.561], [-7.553, -2.518, 3.561], [-2.518, -7.553, 3.561], [-2.518, -5.036, 3.561], [-5.036, -2.518, 3.561], [-7.553, -7.553, 3.561], [-7.553, -5.036, 3.561], [-5.036, -5.036, 3.561], [-2.516, -1.261, 4.436], [-5.034, -6.291, 4.439], [-5.042, -3.776, 4.442], [-2.514, -3.781, 4.441], [-5.043, -1.249, 4.45], [-2.517, -6.303, 4.45], [-7.547, -1.269, 4.46], [-7.554, -6.281, 4.463], [-7.547, -3.779, 4.477], [-3.777, -3.778, 5.289], [-3.777, -1.235, 5.306], [-3.779, -6.315, 5.316], [-1.262, -1.293, 5.333], [-6.284, -6.264, 5.34], [-8.819, -6.284, 5.371], [-1.268, -3.788, 5.373], [-6.283, -3.773, 5.384], [-6.292, -1.245, 5.38], [-3.779, -2.51, 6.129], [-3.78, -5.038, 6.152], [-1.275, -0.065, 6.19], [-6.28, -7.5, 6.194], [-1.275, -2.535, 6.263], [-8.814, -7.529, 6.269], [-8.835, -5.039, 6.294], [-6.261, -5.028, 6.28], [-6.266, -2.509, 6.285], [-2.608, -2.519, 7.094], [-4.948, -2.504, 7.105], [-2.521, -0.013, 7.103], [-4.948, -5.029, 7.129], [-0.053, -0.007, 7.135], [-7.498, -7.53, 7.151], [-2.624, -5.032, 7.155], [-7.545, -2.516, 7.197], [-7.538, -5.047, 7.198], [-4.67, -6.317, 7.91], [-4.678, -1.241, 7.93], [-2.872, -1.26, 7.933], [-2.973, -6.322, 7.949], [-4.621, -3.759, 7.952], [-2.932, -3.756, 7.992], [-7.577, -1.193, 8.015], [-7.513, -6.327, 8.036], [-7.568, -3.805, 8.068], [-1.179, -2.413, 9.223], [-8.863, -5.301, 9.356], [-6.175, -1.003, 9.475], [-6.025, -6.468, 9.476], [-6.12, -3.87, 9.538], [-3.862, -2.292, 9.663], [-3.464, -7.099, 9.836], [-2.436, -0.656, 11.515], [-7.393, -7.412, 11.553], [-7.359, -4.445, 11.661], [-2.174, -6.372, 11.791], [-2.266, -3.581, 11.817], [-4.81, -5.458, 11.772], [-7.428, -1.603, 11.881], [-5.098, -2.778, 11.875], [-3.571, -1.703, 13.804], [-8.549, -5.406, 13.916], [-6.134, -3.639, 13.925], [-3.58, -7.312, 13.849], [-1.1, -2.742, 13.975], [-6.125, -6.593, 13.758], [-3.524, -4.415, 13.881], [-6.034, -0.516, 13.81], [-7.3, -1.626, 15.972], [-4.888, -5.491, 15.928], [-2.368, -3.589, 16.001], [-7.304, -7.368, 15.913], [-4.815, -2.75, 16.015], [-2.325, -6.464, 15.988], [-7.372, -4.308, 16.051], [-2.287, -0.695, 15.972], [-3.562, -1.676, 18.156], [-8.604, -5.428, 18.136], [-6.123, -3.642, 18.149], [-3.575, -7.266, 18.074], [-1.088, -2.758, 18.009], [-6.134, -6.498, 18.044], [-3.643, -4.388, 18.054], [-5.98, -0.52, 17.979]]}}], "notes_on_the_results": {"notes": ["the search could add or remove atoms at the chemical potentials given, as if from a reservoir, and the interface energy includes what that gained; had the two crystals been their only source, with pure elements left over, the same cells would give 4.11 J/m², or less if those elements reacted in turn"]}, "run_times": ["structure search with the learned potential PET-MAD (225 atoms): 1,700 s on 16 vCPUs (AMD EPYC).", "r²SCAN relaxation in our DFT code (225 atoms): 326 s on 16 vCPUs (AMD EPYC).", "r²SCAN single point in our DFT code (225 atoms): 1,009 s on 16 vCPUs (AMD EPYC)."]}